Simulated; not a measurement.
{"formula": "Ag2CrTe4", "space_group": "Imma", "property": "electric field gradients and quadrupole couplings", "method": {"name": "r²SCAN+rVV10", "program": "dft", "known_error": "In our tests on 74 crystals, none a known magnet or with a U, 83 quadrupole couplings lay typically 10% from the measured ones, but small ones can be far off, and in four salts with nearly degenerate d orbitals Fe's Mössbauer splittings were mostly 1.6 to 3 times too large."}, "notes": ["The gradients are for atoms at rest. Vzz is the tensor's principal value of largest size. A coupling is the size of eQVzz/h, for the isotope's tabulated quadrupole moment Q (Stone, IAEA, INDC(NDS)-0833, 2021). A site's number counts its element's sites in the structure's order.", "Spin–orbit coupling is left out, which can move the gradients at and beside Te. In our tests it moved some heavy elements' by next to nothing, and Bi's in Bi₂Se₃ by over half.", "The gradients are those of the magnetic state, whose order, uneven filling of the orbitals or slight distortion can give a site a gradient or an asymmetry that the structure's symmetry forbids. Where it makes a site's atoms differ, the largest is given. An NQR line leaves out the hyperfine field of that order, which would split it.", "The remaining notes are on the crystal's structure and ground state.", "r²SCAN+rVV10 can give a metal moments that are too large, or that the real one lacks, and can choose the wrong order."], "caution": "Some of these results are doubtful; see the notes after them.", "structure": {"cell": {"a": 7.98, "b": 8.409, "c": 11.462}, "sites": [["Ag", "4a", 0, 0, 0], ["Ag", "4e", 0, 0.25, 0.6349], ["Cr", "4c", 0.25, 0.25, 0.25], ["Te", "8h", 0, 0.0321, 0.2496], ["Te", "8i", 0.2353, 0.25, 0.0151]], "relaxed_in": "r²SCAN+rVV10", "starting_structure": "a calculated one from the Alexandria database"}, "values": {"sites": {"Ag1": {"Vzz_1e21_V_per_m2": 1.59, "asymmetry": 0.88}, "Ag2": {"Vzz_1e21_V_per_m2": -3.54, "asymmetry": 0.85}, "Cr": {"Vzz_1e21_V_per_m2": -0.76, "asymmetry": 0.17, "Vzz_axis": "at 39° to its shortest bond (to Te)", "isotope": "53Cr", "quadrupole_coupling_size_MHz": 2.74, "highest_NQR_line_MHz": 1.38}, "Te1": {"Vzz_1e21_V_per_m2": 20.6, "asymmetry": 0.08}, "Te2": {"Vzz_1e21_V_per_m2": -18.3, "asymmetry": 0.47}}}, "ground_state": {"method": "r²SCAN+rVV10", "program": "dft", "energy_above_hull_meV_per_atom": 80, "magnetic_order": "antiferromagnetic"}, "notes_on_the_results": {"notes": ["At Cr, a coarser mesh of k-points changes the gradient by 7%.", "By Löwdin's projections, Cr's d orbitals hold 4.89 electrons, and dxy + dx²−y² − (dxz + dyz)/2 − dz² is −0.02, with z along the axis of Vzz. These counts move charge from anions to cations, so they compare only between sites with like neighbours, and to about 0.03 electron. A positive imbalance makes Vzz more positive, but uneven p orbitals, which aren't counted, often outweigh it.", "At Ag1, Ag2, Te1 and Te2, a coarser mesh of k-points may change the gradient by up to a quarter, or by 0.04 × 10²¹ V/m² where it is small.", "Where the asymmetry is near 1, Vzz's sign and axis say little."]}, "run_times": {"this_property": ["r²SCAN+rVV10 single point with electric field gradients, 2 runs (28 atoms, spin-polarised): 72 s (72 k-points) and 1.9 min (144 k-points) on 16 vCPUs (AMD EPYC).", "r²SCAN+rVV10 single point (28 atoms, 144 k-points, spin-polarised): 2.5 min on 16 vCPUs (AMD EPYC).", "Together these used 89 vCPU-minutes."]}}